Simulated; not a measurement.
{"conductor": "W (bcc)", "boundary": "Σ19 (116)[1-10] symmetric tilt boundary", "disorientation_deg": 26.5, "guest": "O", "series": ["The resistance that guests add to the Σ19 (116)[1-10] symmetric tilt boundary of W (bcc)", "The resistance that O adds to conductors' grain boundaries"], "method": "Landauer transmission at zero bias between two semi-infinite perfect crystals, from plane-wave PAW DFT in our DFT code, in r²SCAN, PBEsol, LAK (the meta-GGA of Lebeda, Aschebrock and Kümmel) and PBEsol+SOC (with spin–orbit coupling), all on one structure. The junction's potential comes from a slab of 96 atoms, with about 15 Å or more of each crystal, k-points that span 38 Å or more, a Gaussian smearing of 0.1 eV and no search for lower electronic states. Each crystal's potential comes from a bulk run of its own. The plane waves fade out smoothly around 540 eV in r²SCAN, 510 eV in PBEsol, 570 eV in LAK and 510 eV in PBEsol+SOC. The conductance per area, G, is averaged over the electrons' energies at 300 K, with the atoms at rest, and is summed over 873 inequivalent k-points in r²SCAN, which the program refined. With G₁ and G₂ the perfect crystals' ballistic conductances, the specific resistance is 1/G − (1/G₁ + 1/G₂)/2, a formula that takes the arriving electrons' directions to be randomised. 1 fΩ m² is 10⁻¹⁵ Ω m². Those sizes and methods are of the cell with 3.23 guests per nm². The clean boundary has the same cutoffs, in its own repeat.", "structure_found_by": "The clean boundary is flat, ordered and at 0 K. 2,143 trials on interatomic potentials, ranked by the learned potential PET-MAD, proposed its forms. r²SCAN relaxed the best in a periodic bicrystal, whose boundaries are about 13 Å apart, and this is the lowest that ended soundly, or the simplest that ties with it. It was then set between two perfect crystals at r²SCAN's lattice, which were held at the offset of that bicrystal's grains, and r²SCAN relaxed the 19 Å between them again, in a slab with about 7 Å or more of each. At 1.62 guests per nm², a learned potential proposed the guest's sites, r²SCAN relaxed 8 of them, and the lowest sound one was taken. Each denser cell starts from that site in a smaller repeat, with no new search, so it needn't be the lowest form at its coverage, and whether it would form wasn't calculated. Every cell was relaxed as a bicrystal with guests at one of its two boundaries, whose grains could part and slide, and then between perfect crystals as the clean one was. The guests are an ordered array, and not a random one. The dilute guest had no moment over 0.1 μB, so no cell has spin.", "tests": "On 15 ordered grain boundaries in 11 conductors, 25 Å of each crystal in the slab changed the resistance by at most 0.5%. Relaxing a region about 10 Å thicker around each of those boundaries changed its resistance by at most 2%. As a second code, SIESTA with TBtrans repeated 200 of our smaller ordered boundaries in PBEsol, on the same structures and by the same formula. Of those, 95 had a guest, and 183 were drawn at random. It gave no result on 2 more. Our DFT code's whole resistance differed from SIESTA's by a median 1.3%, and by at most 20%. In seven null tests, in which the guest was the host's own atom in a shaken supercell, the resistance came within 1.5% of the clean boundary's, and our margin for a real change is twice that. Without the refined run, what the guests add in the main method moved by a median 0.2% of the clean boundary's resistance, and by at most 3%, in 51 cells of 19 cases. A null test at copper's coherent twin was then 3.6% off, so without that run the margin is 7% at a boundary that reflects under a tenth.", "lab_check": "We found no usable measurement of what a known amount of an impurity adds to a boundary's resistance. On elemental metals' clean boundaries this method missed its lab check, as in earlier studies, since real polycrystals resisted up to several times as much.", "the_dilute_site": {"about": "In r²SCAN, PBEsol and RPBE, on r²SCAN's structures, scaled to each method's lattice, at a fixed length and at 0 K. A negative energy favours the boundary over the guest's lowest site in the bulk. In 20 tests, twice the area moved such an energy by about 0.04 eV on average (3 to 6% of the mean size), and by 0.2 eV at most. The lab check above isn't of these energies.", "sort": "an added atom", "distance_from_the_boundary's_plane_A": 0.28, "segregation_energy_eV": {"r²SCAN": -3.62, "PBEsol": -3.42, "RPBE": -3.33}}, "by_coverage": [{"guests_per_nm2": 1.62, "guests'_spacing_along_their_rows_and_between_those_A": [8.2, 7.5], "doubts": ["Some of these results are doubtful; see the notes after them."], "results": {"r²SCAN": {"specific_resistance_fOhm_m2": 1.27, "conductance_per_fOhm_m2": 0.4145, "perfect_crystal's_ballistic_conductance_per_fOhm_m2": 0.878, "percent_of_channels_reflected": 52.8, "program's_estimate_of_the_k_sum's_error_in_the_conductance_percent": 0.7}, "PBEsol": {"specific_resistance_fOhm_m2": 1.19, "conductance_per_fOhm_m2": 0.4484, "perfect_crystal's_ballistic_conductance_per_fOhm_m2": 0.959, "percent_of_channels_reflected": 53.3, "program's_estimate_of_the_k_sum's_error_in_the_conductance_percent": 0.7}, "LAK": {"specific_resistance_fOhm_m2": 1.5, "conductance_per_fOhm_m2": 0.3581, "perfect_crystal's_ballistic_conductance_per_fOhm_m2": 0.774, "percent_of_channels_reflected": 53.7, "program's_estimate_of_the_k_sum's_error_in_the_conductance_percent": 0.7}, "PBEsol+SOC": {"specific_resistance_fOhm_m2": 1.51, "conductance_per_fOhm_m2": 0.3648, "perfect_crystal's_ballistic_conductance_per_fOhm_m2": 0.813, "percent_of_channels_reflected": 55.1, "program's_estimate_of_the_k_sum's_error_in_the_conductance_percent": 0.8}}, "clean_boundary's_specific_resistance_fOhm_m2": {"r²SCAN": 1.3, "PBEsol": 1.18, "LAK": 1.57, "PBEsol+SOC": 1.42}, "added_resistance_fOhm_m2": {"r²SCAN": -0.03, "PBEsol": 0.0, "LAK": -0.07, "PBEsol+SOC": 0.09}, "added_as_percent_of_the_clean": {"r²SCAN": -2, "PBEsol": 0, "LAK": -5, "PBEsol+SOC": 6}, "agreement": "The methods disagree on the sign.", "in_r²SCAN": {"guest's_neighbours_within_1.25_times_its_shortest_bonds_A": {"W": [2.02, 2.02, 2.07, 2.07]}, "widening_over_the_clean_boundary_A": 0.12, "grains'_slide_from_the_start_A": 0.19, "largest_change_in_a_distance_under_3.5_A_from_the_start_A": 0.09, "guest's_Bader_charge_e": -1.27}, "notes_on_the_results": {"doubts": ["The methods differ by more than twofold on what the guest adds, so its size is unsettled.", "In r²SCAN and PBEsol and LAK and PBEsol+SOC this cell or the clean one lacks the second, refined self-consistent run, so their difference is less sure.", "In the transmission's longer slab r²SCAN leaves a force of 0.11 eV/Å on a relaxed atom."]}}, {"guests_per_nm2": 3.23, "guests'_spacing_along_their_rows_and_between_those_A": [4.5, 6.9], "doubts": ["Some of these results are doubtful; see the notes after them."], "results": {"r²SCAN": {"specific_resistance_fOhm_m2": 1.31, "conductance_per_fOhm_m2": 0.4086, "perfect_crystal's_ballistic_conductance_per_fOhm_m2": 0.877, "percent_of_channels_reflected": 53.4, "program's_estimate_of_the_k_sum's_error_in_the_conductance_percent": 0.9}, "PBEsol": {"specific_resistance_fOhm_m2": 1.26, "conductance_per_fOhm_m2": 0.4348, "perfect_crystal's_ballistic_conductance_per_fOhm_m2": 0.958, "percent_of_channels_reflected": 54.6, "program's_estimate_of_the_k_sum's_error_in_the_conductance_percent": 0.9}, "LAK": {"specific_resistance_fOhm_m2": 1.45, "conductance_per_fOhm_m2": 0.3641, "perfect_crystal's_ballistic_conductance_per_fOhm_m2": 0.773, "percent_of_channels_reflected": 52.9, "program's_estimate_of_the_k_sum's_error_in_the_conductance_percent": 0.8}, "PBEsol+SOC": {"specific_resistance_fOhm_m2": 1.61, "conductance_per_fOhm_m2": 0.3515, "perfect_crystal's_ballistic_conductance_per_fOhm_m2": 0.812, "percent_of_channels_reflected": 56.7, "program's_estimate_of_the_k_sum's_error_in_the_conductance_percent": 0.7}}, "clean_boundary's_specific_resistance_fOhm_m2": {"r²SCAN": 1.3, "PBEsol": 1.18, "LAK": 1.57, "PBEsol+SOC": 1.42}, "added_resistance_fOhm_m2": {"r²SCAN": 0.01, "PBEsol": 0.07, "LAK": -0.12, "PBEsol+SOC": 0.19}, "added_as_percent_of_the_clean": {"r²SCAN": 1, "PBEsol": 6, "LAK": -7, "PBEsol+SOC": 14}, "agreement": "The methods disagree on the sign.", "in_r²SCAN": {"guest's_neighbours_within_1.25_times_its_shortest_bonds_A": {"W": [2.03, 2.03, 2.08, 2.08]}, "widening_over_the_clean_boundary_A": 0.23, "grains'_slide_from_the_start_A": 0.25, "largest_change_in_a_distance_under_3.5_A_from_the_start_A": 0.15, "guest's_Bader_charge_e": -1.27}, "notes_on_the_results": {"doubts": ["The methods differ by more than twofold on what the guest adds, so its size is unsettled.", "In r²SCAN and PBEsol and LAK and PBEsol+SOC this cell or the clean one lacks the second, refined self-consistent run, so their difference is less sure.", "In the transmission's longer slab r²SCAN leaves a force of 0.12 eV/Å on a relaxed atom."]}}], "the_boundary": {"about": "In r²SCAN, for the clean boundary in the periodic bicrystal. A bond joins atoms within 3.83 Å. An atom is disturbed if its neighbours lie, as a root mean square, over a tenth of the shortest bond from their places in either grain.", "lattice_constants_A": [3.169, 3.169, 3.169], "energy_J_m2": 2.741, "excess_volume_A3_per_A2": 0.34, "repeat's_area_A2": 31.0, "the_boundary's_plane_is": "no mirror or glide plane", "disturbed_atoms_per_nm2": 32.3, "net_bonds_missing_per_nm2": 12.9, "shortest_distances_A": {"bicrystal": {"W–W": 2.58}, "bulk": {"W–W": 2.74}}}, "structure_at_3.23_guests_per_nm2": {"guest's_place_among_the_atoms_between_counted_from_0": 19, "repeat_in_the_plane_A": [[4.4816, 0.0, 0.0], [0.0, 6.9066, 0.0]], "lower_crystal": {"fills_the_heights_below_A": 3.523, "vectors_A": [[-4.4816, 0.0, 0.0], [0.0, -6.9066, 0.0], [2.2408, 2.181, 0.5141]], "atoms_A": [["W", 1.121, 1.135, 6.35]]}, "atoms_between_A": [["W", 3.362, 4.048, 3.776], ["W", 1.121, 6.228, 4.291], ["W", 3.362, 1.499, 4.808], ["W", 1.121, 3.685, 5.323], ["W", 3.363, 5.865, 5.835], ["W", 1.121, 1.135, 6.355], ["W", 3.362, 3.323, 6.856], ["W", 1.121, 5.502, 7.386], ["W", 3.359, 0.775, 7.897], ["W", 1.122, 2.96, 8.398], ["W", 3.362, 5.14, 8.917], ["W", 1.121, 0.407, 9.451], ["W", 3.362, 2.608, 9.905], ["W", 1.118, 4.776, 10.469], ["W", 3.362, 0.03, 10.98], ["W", 1.117, 2.265, 11.434], ["W", 3.365, 4.422, 12.019], ["W", 1.071, 6.566, 12.704], ["W", 3.354, 1.866, 12.851], ["O", 2.231, 5.071, 13.574], ["W", 1.101, 1.878, 14.289], ["W", 3.386, 6.571, 14.445], ["W", 1.095, 4.435, 15.133], ["W", 3.34, 2.281, 15.706], ["W", 1.097, 0.046, 16.164], ["W", 3.341, 4.792, 16.679], ["W", 1.097, 2.624, 17.239], ["W", 3.338, 0.425, 17.693], ["W", 1.097, 5.157, 18.228], ["W", 3.337, 2.978, 18.744], ["W", 1.1, 0.793, 19.251], ["W", 3.338, 5.52, 19.757], ["W", 1.098, 3.342, 20.289], ["W", 3.339, 1.155, 20.79], ["W", 1.097, 5.885, 21.308], ["W", 3.338, 3.703, 21.82], ["W", 1.097, 1.522, 22.342], ["W", 3.339, 6.249, 22.85]], "upper_crystal": {"fills_the_heights_above_A": 23.107, "vectors_A": [[4.4816, 0.0, 0.0], [0.0, 6.9066, 0.0], [-2.2408, -2.181, 0.5141]], "atoms_A": [["W", 3.338, 5.52, 19.766]]}}, "run_times": ["r²SCAN relaxation between two leads, in our DFT code (65 atoms): 14 s on one H200.", "r²SCAN relaxation of a bicrystal and its third vector, in our DFT code, 2 runs (100 to 101 atoms): 16 to 21 s each on one H100.", "r²SCAN relaxation between two leads, in our DFT code, 2 runs (66 to 131 atoms): 13 to 24 s each on one H100.", "r²SCAN transmission in our DFT code, 3 runs (95 to 191 atoms): 90 to 359 s each on one H100.", "PBEsol transmission in our DFT code, 2 runs (96 to 191 atoms): 119 to 331 s each on one H100.", "LAK transmission in our DFT code, 2 runs (96 to 191 atoms): 137 to 400 s each on one H100.", "PBEsol+SOC transmission in our DFT code, 3 runs (95 to 191 atoms): 414 to 2,582 s each on one H100.", "PBEsol transmission in our DFT code (95 atoms): 1,040 s on 32 vCPUs (AMD EPYC).", "LAK transmission in our DFT code (95 atoms): 3,139 s on 32 vCPUs (Intel Xeon).", "r²SCAN relaxation of a bicrystal and its third vector, in our DFT code, 2 runs (50 to 51 atoms): 127 to 148 s each on 16 vCPUs (AMD EPYC, Intel Xeon)."]}